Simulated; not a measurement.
{"formula": "LaRhAg", "space_group": "Cmcm", "property": "plasma frequency and Fermi velocity", "method": {"name": "r²SCAN", "program": "The DFT code and BoltzTraP2 26.3.1", "known_error": "In our tests on 28 metals, its plasma frequencies missed the measured ones by 13% in the median and were mostly too high, most of all in the magnets Fe and FeSn, at 1.7 and 2.6 times the measured."}, "notes": ["BoltzTraP2 interpolated the bands from 709 irreducible k-points. The sums over the Fermi surface are at 300 K, without spin–orbit coupling. The plasma frequency is Drude's, unscreened. All electrons are taken to have one mean free path λ, which isn't calculated. Correlations that make electrons heavier are left out."], "structure": {"cell": {"a": 3.845, "b": 17.744, "c": 3.929}, "sites": [["La", "4c", 0, 0.099, 0.25], ["Rh", "4c", 0, 0.4462, 0.25], ["Ag", "4c", 0, 0.2842, 0.25]], "relaxed_in": "r²SCAN", "starting_structure": "a calculated one from the Alexandria database"}, "values": {"plasma_frequency_eV": 3.43, "rms_fermi_velocity_1e5_m_per_s": 4.45, "resistivity_times_mean_free_path_1e-16_ohm_m2": 20.2, "lowest_plasma_frequency_eV": 2.69, "highest_plasma_frequency_eV": 4.24, "resistivity_times_mean_free_path_along_best_axis_1e-16_ohm_m2": 14.8, "resistivity_times_mean_free_path_along_worst_axis_1e-16_ohm_m2": 28.8}, "ground_state": {"method": "r²SCAN", "program": "dft", "energy_above_hull_meV_per_atom": 57, "magnetic_order": "none"}, "notes_on_the_results": {"notes": ["The plasma frequency is 4.24 eV along c, 3.16 along a and 2.69 along b, with a root mean square of 3.43. On their own k-mesh, these sums have 0.51 states per eV and atom at the Fermi level.", "The resistivity times λ is 14.8 × 10⁻¹⁶ Ω m² along c, 21.6 along a and 28.8 along b, with a harmonic mean of 20.2."]}, "run_times": {"this_property": ["r²SCAN single point with band energies (6 atoms, 360 k-points, bands at 112 k-points): 21 s on 4 vCPUs (AMD EPYC).", "r²SCAN single point with band energies, 4 runs (6 atoms, 360 k-points): from 9 s (bands at 292 k-points) to 17 s (bands at 709 k-points) on 16 vCPUs (AMD EPYC), summing to 52 s.", "BoltzTraP2, band interpolation and Boltzmann transport, 3 runs (6 atoms): from 4 s (4 bands, 112 irreducible k-points) to 6 s (5 bands, 709 irreducible k-points) on 4 vCPUs (AMD EPYC), summing to 15 s.", "Together these used 16 vCPU-minutes."]}}